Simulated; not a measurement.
{"formula": "ScPt2Zn3", "space_group": "P6/mmm", "property": "optical response and colour of a metal", "method": {"name": "r²SCAN", "program": "dft", "known_error": "In our tests on 21 metals, its reflectance near 633 nm missed the measured one by 4 percentage points in the median, but by 19 to 28 in copper, TiN and AuAl₂, and in an earlier test by 38 in VN."}, "notes": ["The spectrum is that of independent particles, without local fields or spin–orbit coupling. The free electrons' damping isn't calculated, but taken as 0.1 eV. The transitions between bands are smeared by 0.1 eV, and their lifetimes, which would smooth peaks and dips, are left out.", "A reflectance is a flat surface's at normal incidence, and the colour is that of its mirror reflection in daylight. They and ε are means over polarisations. The film is free-standing and has that mean ε, and the sunlight is AM1.5G. The sphere is far smaller than the wavelength, and a value for a range is a mean over photon energy. The dip is the lowest clear local minimum from 390 to 750 nm, and its place is only rough.", "The lowest plasmon is taken as the first energy at which ε₁ rises through zero with an ε₂ under 2, or under 5 if that zero is sharp. The strongest peak of energy loss can lie far higher. Over 8 eV ε₁ often grazes zero, so the plasmon can be many eV wide, and another zero could have counted. Its energy hasn't been tested against measurement."], "values": {"unscreened_plasma_energy_of_free_electrons_eV": 6.23, "least_unscreened_plasma_energy_over_polarisations_eV": 5.06, "polarisation_of_plasmon_and_onset": "along c", "lowest_plasmon_eV": 12.38, "interband_onset_eV": null, "reflectance_percent": {"450 nm": 45, "550 nm": 41, "633 nm": 59, "650 nm": 61}, "permittivity_at_633_nm": {"ε1": -5.8, "ε2": 7.7}, "dip_in_reflectance": {"wavelength_nm": 540, "reflectance_percent": 41}, "interband_ε2": {"0.5 eV": 41, "0.75 eV": 19, "1 eV": 18, "1.25 eV": 20, "1.5 eV": 13, "2 eV": 6.9, "3 eV": 10, "5 eV": 6.5}, "plasmonic_quality_−ε1/ε2_at_633_nm": 0.75, "colour_CIELAB": {"L*": 73, "a*": 10, "b*": 1, "C*": 10}, "sunlight_absorbed_by_an_opaque_piece_percent": 37, "daylight_through_a_10_nm_film_percent": 45, "width_of_hyperbolic_range_eV": 0.0, "absorption_of_a_small_sphere_in_water_um2_per_um3": {"400 to 700 nm": 22, "700 to 1350 nm": 5.4}, "mean_interband_ε2_from_800_to_2500_nm": 20}, "structure": {"cell": {"a": 5.105, "c": 4.283}, "sites": [["Sc", "1a", 0, 0, 0], ["Pt", "2c", "1/3", "2/3", 0], ["Zn", "3g", 0.5, 0, 0.5]], "relaxed_in": "r²SCAN", "starting_structure": "a calculated one from the Alexandria database"}, "ground_state": {"method": "r²SCAN", "program": "dft", "energy_above_hull_meV_per_atom": 42, "magnetic_order": "none"}, "notes_on_the_results": {"notes": ["The free electrons' plasma energy is 6.23 eV (5.1 across c and 8.1 along c). The plasmon is given for light polarised along c, where the crystal conducts best. That polarisation's ε₁ first rises through zero at 7.53 eV, but with an ε₂ of 2.7 that is too damped to count as a plasmon. With such a loss a zero counts only if its width is under a fifth of its energy, and this one's width is 1.71 eV. The lowest zero that is sharp, or has little loss, is the plasmon at 12.38 eV.", "Up to 8 eV, the mean ε₂ of the transitions between bands has a local peak of 14 at 3.8 eV. For light polarised along c, the ε₂ of the transitions between bands is already over 1 at 0.3 eV, the lowest energy that is looked at, so no onset is given. A clear window, in which it stays under 1 just above the plasmon, is looked for only where the plasmon lies under 5 eV.", "At 633 nm, by axis, ε is −2.0 + 9.0i across c and −13 + 5.0i along c. Depending on the polarisation, it reflects 46% across c and 84% along c, a contrast of 38 points.", "Between 0.5 and 5 eV, a small sphere of it in water absorbs with its most prominent peak at 4.76 eV, where its cross-section for each volume is 79 μm² per μm³ and ε is −2.3 + 4.7i for the polarisation that absorbs most. The sphere's plasmon needs ε₁ near −3.5 and a small ε₂.", "From 2.08 eV to 3.86 eV, ε₁ is negative for one polarisation and positive for another, and that is the widest of several such stretches. But to count as hyperbolic it has to be larger in size than ε₂ in both, and no such range is 0.05 eV wide. Within that stretch it comes nearest at 2.52 eV, where ε is 4.7 + 11i across c and −7.5 + 9.5i along c."]}, "run_times": {"this_property": ["r²SCAN single point with independent-particle optics (6 atoms, 810 k-points, 88 bands, k·p interpolation between the k-points): 49 s on 4 vCPUs (AMD EPYC)."]}}